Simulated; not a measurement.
{"subject": "Diffusion of H along the Σ13 (431)[-111] symmetric tilt boundary of W (bcc)", "series": ["Solutes and the host's own atoms diffusing along the Σ13 (431)[-111] symmetric tilt boundary of W (bcc), in which the moving element changes", "Diffusion of H along grain boundaries of W (bcc), in which the boundary changes", "Diffusion of H along the Σ13 (431)[-111] symmetric tilt boundary of metals, in which the host changes"], "method": "Plane-wave PAW r²SCAN, at a cutoff of 510 eV, with no spin–orbit coupling, zero-point energy, tunnelling or entropy. The periodic cell has 160 sites and one defect, 10.4 Å from its images. Its size is fixed, as are the atoms at its second boundary, 12.7 Å away. The perfect crystal's cell has 128 sites, and meshes that are about as dense. A learned potential proposed the defect's forms and the hops between them, some of several atoms at once, within about 4.5 Å of the boundary. An optimiser of ours then relaxed on r²SCAN's forces the forms that might be lowest, and the forms and saddles of the lowest routes, aiming at 0.03 eV/Å, on 4 k-points and with a Gaussian smearing of 0.25 eV. Those runs had no spin. Hops in which atoms pass from site to site in a ring round the cell were left out. Each relaxed hop was traced from end to end, in steps that move no atom by more than about 0.7 Å, so a short one may have no points but its ends and its top. No frequencies were calculated. Each energy is a single point on 24 k-points, with a search for lower electronic states, extrapolated from a smearing of 0.15 eV. There the program solves a few k-points and interpolates to the rest, and the search's trials take a coarser mesh. The other methods are such single points on r²SCAN's deciding structures, on 24 k-points, scaled to their own volume of W: PBEsol (480 eV, lengths × 0.9952) and RPBE (480 eV, lengths × 1.0091). Lengths, charges and moments are r²SCAN's. A route is a chain of hops that carries H on without end, at least partly along the named direction, and its migration barrier is its highest point over that defect's lowest form. Each activation energy counts from the lowest state in its own cell, so where the boundary binds the mover it can have a higher one than the crystal and still carry more. An activation energy adds the cost of forming that defect from the lowest state of H in the same cell, with the host's atoms taken from or given to the perfect crystal. H was made to travel only as an interstitial.", "known_errors": "In random cases without a gap, a second search, twice as hard and on another potential, changed the easiest direction's value by 0.03 eV on average (2% of the mean value), and by over 0.1 eV in 4 of 32, and the other direction's by 0.02 eV on average (1% of the mean value), and by over 0.1 eV in 3 of 32. In tests, mostly of metals' grain boundaries, a new search in a cell of about twice the area changed the easiest direction's value by 0.15 eV on average (8% of the mean value), and by over 0.1 eV in 7 of 12, and the other direction's by 0.13 eV on average (6% of the mean value), and by over 0.1 eV in 3 of 11. One ordered boundary or interface at 0 K isn't a real one, which is more disordered and has many routes.", "lab_check": "This sort missed its lab check, of activation energies in metals. Differences between guests in one metal were off by 0.41 eV, or 148% of their measured size. Differences between metals' self-diffusion were off by 0.50 eV, or 54% of their measured size. Most guests' measurements are of the triple product, which includes segregation, and were compared with the route's top over the guest in the perfect crystal. The median of three of our higher-energy boundaries stood for a polycrystal. Each was taken in its easiest direction, though a real polycrystal needs the harder ones too.", "clean_boundary": {"method": "r²SCAN", "crystal": "bcc", "sigma": 13, "disorientation_deg": 27.8, "energy_J_m2": 2.544, "excess_volume_A": 0.31, "work_of_separation_J_m2": 5.02, "roomiest_hole_radius_A": 2.1, "roomiest_hole_radius_in_the_bulk_A": 1.77, "repeat_in_coincidence_cells": 1, "found_by": "A search of 2,739 trials on interatomic potentials, ranked by the learned PET-MAD, varied the grains' slide, the boundary's number of atoms and its repeat, at the crystal's composition. r²SCAN relaxed the lowest candidates, and this is the lowest of those that ended soundly, or the simplest that ties with it."}, "in_the_perfect_crystal": [{"defect": "H on a site", "searched": {"PET-MAD": {"starts": 7, "forms": 2}, "r²SCAN": {"forms": 2}}, "forms": [{"form": "A", "H": {"neighbours_A": {"W": [1.87, 2.23, 2.26, 2.26, 2.28]}, "next_atom_beyond_those_A": 3.38, "Voronoi_volume_A3": 13.8, "from_the_nearest_W_site_A": 1.29, "Bader_charge_e": -0.4}, "over_the_lowest_form_eV": {"r²SCAN": 0.0}}], "lowest_form_over_the_lowest_state_of_H_here_eV": {"r²SCAN": 2.3, "PBEsol": 2.12, "RPBE": 2.0}}, {"defect": "H as an interstitial", "searched": {"PET-MAD": {"starts": 18, "forms": 1, "paths": 11}, "r²SCAN": {"forms": 1, "paths": 1}}, "forms": [{"form": "A", "H": {"neighbours_A": {"W": [1.83, 1.83, 1.84, 1.84]}, "next_atom_beyond_those_A": 2.86, "Voronoi_volume_A3": 8.8, "Bader_charge_e": -0.59}, "over_the_lowest_form_eV": {"r²SCAN": 0.0}}], "lowest_form_over_the_lowest_state_of_H_here_eV": {"r²SCAN": 0.0, "PBEsol": 0.0, "RPBE": 0.0}, "main_hops": [{"hop": 1, "between_forms": ["A", "A"], "atoms_that_move_A": [["H", 1.11]], "H_at_the_top": {"neighbours_A": {"W": [1.77, 1.77, 1.79]}, "next_atom_beyond_those_A": 2.31, "Voronoi_volume_A3": 8.9, "Bader_charge_e": -0.57}, "top_over_its_two_ends_eV": {"r²SCAN": [0.22, 0.22]}, "top_over_the_lowest_form_eV": {"r²SCAN": 0.22}}], "lowest_route_in_any_direction": {"hops_in_a_repeat": 4, "repeat_A": 3.17, "highest_hop": 1, "migration_barrier_eV": {"r²SCAN": 0.22, "PBEsol": 0.21, "RPBE": 0.2}}}], "at_the_boundary": [{"defect": "H on a site", "searched": {"PET-MAD": {"starts": 23, "forms": 9}, "r²SCAN": {"forms": 2}}, "forms": [{"form": "A", "H": {"height_A": 0.4, "neighbours_A": {"W": [1.96, 2.03, 2.08]}, "next_atom_beyond_those_A": 2.38, "Voronoi_volume_A3": 13.8, "from_the_nearest_W_site_A": 1.44, "Bader_charge_e": -0.47}, "over_the_lowest_form_eV": {"r²SCAN": 0.0}}], "lowest_form_over_the_lowest_state_of_H_here_eV": {"r²SCAN": 1.85, "PBEsol": 1.81, "RPBE": 1.72}}, {"defect": "H as an interstitial", "searched": {"PET-MAD": {"starts": 105, "forms": 43, "paths": 376}, "r²SCAN": {"forms": 6, "paths": 8, "further_tops_looked_at": 12}}, "forms": [{"form": "A", "H": {"height_A": 0.55, "neighbours_A": {"W": [1.97, 2.0, 2.06, 2.16]}, "next_atom_beyond_those_A": 2.51, "Voronoi_volume_A3": 11.1, "Bader_charge_e": -0.46}, "over_the_lowest_form_eV": {"r²SCAN": 0.0}}, {"form": "B", "H": {"height_A": 0.81, "neighbours_A": {"W": [1.94, 2.09, 2.09, 2.12, 2.18]}, "next_atom_beyond_those_A": 3.07, "Voronoi_volume_A3": 11.4, "Bader_charge_e": -0.47}, "over_the_lowest_form_eV": {"r²SCAN": 0.04}}, {"form": "C", "H": {"height_A": 0.1, "neighbours_A": {"W": [1.91, 1.96, 2.05, 2.13]}, "next_atom_beyond_those_A": 2.72, "Voronoi_volume_A3": 11.3, "Bader_charge_e": -0.46}, "over_the_lowest_form_eV": {"r²SCAN": 0.07}}, {"form": "D", "H": {"height_A": 0.08, "neighbours_A": {"W": [1.9, 1.96, 1.96, 1.99]}, "next_atom_beyond_those_A": 2.75, "Voronoi_volume_A3": 10.9, "Bader_charge_e": -0.49}, "over_the_lowest_form_eV": {"r²SCAN": 0.2}}, {"form": "E", "H": {"height_A": 0.84, "neighbours_A": {"W": [1.83, 1.85, 1.87, 1.94]}, "next_atom_beyond_those_A": 2.73, "Voronoi_volume_A3": 9.6, "Bader_charge_e": -0.57}, "over_the_lowest_form_eV": {"r²SCAN": 0.43}}, {"form": "F", "H": {"height_A": 0.42, "neighbours_A": {"W": [1.84, 1.84, 1.85, 1.86]}, "next_atom_beyond_those_A": 2.65, "Voronoi_volume_A3": 9.5, "Bader_charge_e": -0.61}, "over_the_lowest_form_eV": {"r²SCAN": 0.55}}], "lowest_form_over_the_lowest_state_of_H_here_eV": {"r²SCAN": 0.0, "PBEsol": 0.0, "RPBE": 0.0}, "main_hops": [{"hop": 1, "between_forms": ["B", "C"], "atoms_that_move_A": [["H", 1.27]], "H_at_the_top": {"height_A": 0.46, "neighbours_A": {"W": [1.96, 1.96, 2.01]}, "next_atom_beyond_those_A": 2.29, "Voronoi_volume_A3": 11.5, "Bader_charge_e": -0.42}, "top_over_its_two_ends_eV": {"r²SCAN": [0.08, 0.05]}, "top_over_the_lowest_form_eV": {"r²SCAN": 0.12}}, {"hop": 2, "between_forms": ["B", "D"], "atoms_that_move_A": [["H", 1.16]], "H_at_the_top": {"height_A": 0.28, "neighbours_A": {"W": [1.87, 1.96, 1.97, 2.26, 2.43]}, "next_atom_beyond_those_A": 2.81, "Voronoi_volume_A3": 11.1, "Bader_charge_e": -0.47}, "top_over_its_two_ends_eV": {"r²SCAN": [0.2, 0.04]}, "top_over_the_lowest_form_eV": {"r²SCAN": 0.24}}, {"hop": 3, "between_forms": ["C", "D"], "atoms_that_move_A": [["H", 1.1]], "H_at_the_top": {"height_A": 0.05, "neighbours_A": {"W": [1.88, 1.94, 2.0, 2.28, 2.4]}, "next_atom_beyond_those_A": 3.09, "Voronoi_volume_A3": 11.1, "Bader_charge_e": -0.45}, "top_over_its_two_ends_eV": {"r²SCAN": [0.21, 0.09]}, "top_over_the_lowest_form_eV": {"r²SCAN": 0.29}}, {"hop": 4, "between_forms": ["E", "A"], "atoms_that_move_A": [["H", 1.7]], "H_at_the_top": {"height_A": 0.43, "neighbours_A": {"W": [1.77, 1.78, 1.79]}, "next_atom_beyond_those_A": 2.35, "Voronoi_volume_A3": 10.7, "Bader_charge_e": -0.56}, "top_over_its_two_ends_eV": {"r²SCAN": [0.1, 0.53]}, "top_over_the_lowest_form_eV": {"r²SCAN": 0.53}}, {"hop": 5, "between_forms": ["F", "E"], "atoms_that_move_A": [["H", 1.64]], "H_at_the_top": {"height_A": 0.73, "neighbours_A": {"W": [1.8, 1.82, 1.89, 2.16, 2.25]}, "next_atom_beyond_those_A": 3.02, "Voronoi_volume_A3": 9.4, "Bader_charge_e": -0.57}, "top_over_its_two_ends_eV": {"r²SCAN": [0.12, 0.23]}, "top_over_the_lowest_form_eV": {"r²SCAN": 0.66}}, {"hop": 6, "between_forms": ["D", "F"], "atoms_that_move_A": [["H", 1.6]], "H_at_the_top": {"height_A": 0.36, "neighbours_A": {"W": [1.75, 1.76, 1.81]}, "next_atom_beyond_those_A": 2.42, "Voronoi_volume_A3": 9.9, "Bader_charge_e": -0.55}, "top_over_its_two_ends_eV": {"r²SCAN": [0.61, 0.26]}, "top_over_the_lowest_form_eV": {"r²SCAN": 0.81}}], "lowest_route_along_[-111]": {"hops_in_a_repeat": 3, "repeat_A": {"[-111]": 2.74, "[2-57]": 0.0}, "highest_hop": 3, "migration_barrier_eV": {"r²SCAN": 0.29, "PBEsol": 0.29, "RPBE": 0.26}}, "lowest_route_along_[2-57]": {"hops_in_a_repeat": 10, "repeat_A": {"[-111]": 4.57, "[2-57]": 9.33}, "highest_hop": 6, "migration_barrier_eV": {"r²SCAN": 0.81, "PBEsol": 0.88, "RPBE": 0.76}}}], "result": {"in the perfect crystal": {"carried_in_r²SCAN_by": "H as an interstitial", "activation_energy_eV": {"r²SCAN": 0.22, "PBEsol": 0.21, "RPBE": 0.2}}, "along [-111]": {"carried_in_r²SCAN_by": "H as an interstitial", "activation_energy_eV": {"r²SCAN": 0.29, "PBEsol": 0.29, "RPBE": 0.26}}, "along [2-57]": {"carried_in_r²SCAN_by": "H as an interstitial", "activation_energy_eV": {"r²SCAN": 0.81, "PBEsol": 0.88, "RPBE": 0.76}}, "segregation_energy_eV_negative_if_bound": {"r²SCAN": -0.97, "PBEsol": -0.99, "RPBE": -0.92}, "easiest_top_over_the_lowest_state_in_the_perfect_crystal_eV": {"r²SCAN": -0.68, "PBEsol": -0.7, "RPBE": -0.65}, "easiest_direction_less_the_perfect_crystal_eV": {"r²SCAN": 0.07, "PBEsol": 0.08, "RPBE": 0.06}, "agreement": "The methods agree on the sign. In r²SCAN, PBEsol and RPBE the activation energy is higher along the boundary. They span 0.02 eV, or 25% of the largest.", "with_the_segregation_energy_counted": {"about": "That difference plus the segregation energy is the change in the activation energy of the flux of H, while it's dilute and in equilibrium with the perfect crystal. A strongly bound one soon fills its sites, and then gains less.", "easiest_direction_less_the_perfect_crystal_eV": {"r²SCAN": -0.9, "PBEsol": -0.9, "RPBE": -0.85}, "agreement": "The methods agree on the sign. In r²SCAN, PBEsol and RPBE that flux has a lower activation energy along the boundary. They span 0.05 eV, or 6% of the largest."}, "log10_rates": {"about": "The common logarithm of (kT/h) exp(−E/kT), per second, with that activation energy as E. The prefactor is assumed, and entropies and correlation are left out, so it may be off by a few powers of ten.", "at_100_C": {"easiest direction": {"r²SCAN": 9.0, "PBEsol": 9.0, "RPBE": 9.4, "spread": 0.4}, "perfect crystal": {"r²SCAN": 9.9, "PBEsol": 10.1, "RPBE": 10.2, "spread": 0.3}}, "at_400_C": {"easiest direction": {"r²SCAN": 11.0, "PBEsol": 11.0, "RPBE": 11.2, "spread": 0.2}, "perfect crystal": {"r²SCAN": 11.5, "PBEsol": 11.6, "RPBE": 11.6, "spread": 0.1}}}}, "structures": {"of": "H as an interstitial, at the boundary, relaxed in r²SCAN", "cell_A": [[10.9777, 0.0, 0.0], [-4.574, 9.3292, 0.0], [0.0, 0.0, 25.4764]], "boundary_at_z_A": 12.74, "symbols": "W W W W W W W W W W W W W W W W W W W W W W W W W W W W W W W W W W W W W W W W W W W W W W W W W W W W W W W W W W W W W W W W W W W W W W W W W W W W W W W W W W W W W W W W W W W W W W W W W W W W W W W W W W W W W W W W W W W W W W W W W W W W W W W W W W W W W W W W W W W W W W W W W W W W W W W W W W W W W W W W H", "lowest_form_A": [[3.29, 6.34, 0.62], [2.52, 8.93, 0.95], [0.81, 2.22, 1.76], [1.27, 6.88, 23.72], [2.06, 4.26, 24.53], [2.83, 1.67, 24.85], [6.03, 6.34, 0.62], [5.27, 8.93, 0.95], [3.55, 2.22, 1.76], [4.01, 6.88, 23.72], [4.81, 4.26, 24.53], [5.58, 1.67, 24.85], [8.78, 6.34, 0.62], [8.01, 8.93, 0.95], [6.3, 2.22, 1.76], [6.76, 6.88, 23.72], [7.55, 4.26, 24.53], [8.32, 1.67, 24.85], [11.52, 6.34, 0.62], [10.76, 8.93, 0.95], [9.04, 2.22, 1.76], [9.5, 6.88, 23.72], [10.3, 4.26, 24.53], [11.06, 1.67, 24.85], [2.47, 4.63, 2.37], [1.57, 7.19, 2.97], [2.53, 0.35, 3.51], [1.6, 2.86, 4.22], [0.68, 5.38, 4.83], [2.5, 7.89, 5.43], [0.69, 1.06, 6.03], [2.5, 3.6, 6.7], [1.61, 6.1, 7.3], [3.43, 8.61, 7.9], [1.59, 1.8, 8.51], [0.66, 4.31, 9.22], [2.54, 6.8, 9.76], [0.73, 0.02, 10.37], [2.39, 2.44, 10.98], [1.56, 5.05, 11.74], [0.83, 7.65, 12.11], [0.37, 3.0, 13.36], [1.14, 0.41, 13.68], [2.86, 7.14, 14.51], [1.18, 4.7, 15.12], [2.09, 2.14, 15.72], [1.13, 8.99, 16.25], [2.06, 6.47, 16.97], [2.98, 3.95, 17.58], [1.16, 1.44, 18.17], [2.97, 8.27, 18.78], [1.15, 5.74, 19.44], [2.05, 3.24, 20.05], [0.22, 0.72, 20.65], [2.06, 7.53, 21.26], [2.99, 5.01, 21.97], [1.12, 2.53, 22.5], [2.93, 9.3, 23.11], [5.21, 4.63, 2.37], [4.32, 7.19, 2.97], [5.27, 0.35, 3.51], [4.35, 2.86, 4.22], [3.42, 5.38, 4.83], [5.24, 7.89, 5.43], [3.44, 1.06, 6.03], [5.25, 3.6, 6.7], [4.35, 6.1, 7.3], [6.18, 8.61, 7.9], [4.34, 1.8, 8.52], [3.41, 4.31, 9.22], [5.28, 6.8, 9.76], [3.47, 0.02, 10.37], [5.13, 2.44, 10.98], [4.36, 5.05, 11.75], [3.57, 7.66, 12.12], [3.1, 3.0, 13.36], [3.88, 0.41, 13.68], [5.61, 7.13, 14.5], [3.95, 4.7, 15.14], [4.84, 2.14, 15.71], [3.87, 8.99, 16.25], [4.81, 6.48, 16.97], [5.73, 3.95, 17.57], [3.9, 1.44, 18.17], [5.71, 8.27, 18.78], [3.9, 5.74, 19.45], [4.79, 3.24, 20.04], [2.97, 0.72, 20.65], [4.81, 7.53, 21.26], [5.74, 5.01, 21.97], [3.86, 2.53, 22.5], [5.67, 9.3, 23.11], [7.96, 4.63, 2.37], [7.06, 7.19, 2.97], [8.02, 0.35, 3.51], [7.09, 2.86, 4.22], [6.16, 5.38, 4.83], [7.99, 7.89, 5.43], [6.18, 1.06, 6.03], [7.99, 3.6, 6.7], [7.1, 6.1, 7.3], [8.92, 8.61, 7.9], [7.08, 1.8, 8.52], [6.16, 4.31, 9.22], [8.03, 6.8, 9.76], [6.22, 0.02, 10.37], [7.88, 2.45, 10.98], [7.08, 5.06, 11.78], [6.32, 7.65, 12.12], [5.87, 3.0, 13.36], [6.63, 0.41, 13.68], [8.35, 7.12, 14.5], [6.68, 4.7, 15.11], [7.58, 2.14, 15.71], [6.62, 8.99, 16.25], [7.55, 6.47, 16.96], [8.47, 3.95, 17.57], [6.65, 1.44, 18.17], [8.46, 8.27, 18.77], [6.64, 5.74, 19.44], [7.54, 3.24, 20.04], [5.71, 0.72, 20.65], [7.55, 7.53, 21.26], [8.48, 5.01, 21.97], [6.6, 2.53, 22.5], [8.42, 9.3, 23.11], [10.7, 4.63, 2.37], [9.8, 7.19, 2.97], [10.76, 0.35, 3.51], [9.84, 2.86, 4.22], [8.91, 5.38, 4.83], [10.73, 7.89, 5.43], [8.92, 1.06, 6.03], [10.74, 3.6, 6.7], [9.84, 6.1, 7.3], [11.67, 8.61, 7.9], [9.83, 1.8, 8.51], [8.9, 4.31, 9.22], [10.77, 6.8, 9.75], [8.96, 0.03, 10.37], [10.62, 2.44, 10.98], [9.82, 5.06, 11.78], [9.06, 7.65, 12.12], [8.6, 3.0, 13.36], [9.37, 0.41, 13.68], [11.09, 7.12, 14.5], [9.43, 4.7, 15.11], [10.32, 2.14, 15.71], [9.36, 8.99, 16.25], [10.29, 6.47, 16.96], [11.22, 3.95, 17.57], [9.39, 1.44, 18.17], [11.2, 8.27, 18.77], [9.39, 5.74, 19.44], [10.28, 3.24, 20.04], [8.46, 0.72, 20.65], [10.3, 7.53, 21.26], [11.22, 5.01, 21.97], [9.35, 2.53, 22.5], [11.16, 9.3, 23.11], [3.07, 4.96, 13.28]], "top_of_the_easiest_route_A": [[3.29, 6.34, 0.62], [2.52, 8.93, 0.95], [0.81, 2.22, 1.76], [1.27, 6.88, 23.72], [2.06, 4.26, 24.53], [2.83, 1.67, 24.85], [6.03, 6.34, 0.62], [5.27, 8.93, 0.95], [3.55, 2.22, 1.76], [4.01, 6.88, 23.72], [4.81, 4.26, 24.53], [5.58, 1.67, 24.85], [8.78, 6.34, 0.62], [8.01, 8.93, 0.95], [6.3, 2.22, 1.76], [6.76, 6.88, 23.72], [7.55, 4.26, 24.53], [8.32, 1.67, 24.85], [11.52, 6.34, 0.62], [10.76, 8.93, 0.95], [9.04, 2.22, 1.76], [9.5, 6.88, 23.72], [10.3, 4.26, 24.53], [11.06, 1.67, 24.85], [2.47, 4.64, 2.37], [1.57, 7.2, 2.97], [2.53, 0.35, 3.51], [1.6, 2.87, 4.22], [0.68, 5.39, 4.83], [2.5, 7.9, 5.43], [0.69, 1.07, 6.03], [2.51, 3.61, 6.7], [1.62, 6.11, 7.3], [3.44, 8.62, 7.9], [1.59, 1.81, 8.5], [0.67, 4.34, 9.22], [2.55, 6.81, 9.76], [0.74, 0.05, 10.36], [2.41, 2.49, 10.93], [1.59, 5.08, 11.79], [0.83, 7.68, 12.12], [0.37, 2.97, 13.35], [1.09, 0.33, 13.76], [2.85, 7.11, 14.49], [1.19, 4.68, 15.1], [2.08, 2.13, 15.74], [1.12, 8.97, 16.25], [2.05, 6.46, 16.96], [2.98, 3.94, 17.58], [1.15, 1.42, 18.18], [2.96, 8.26, 18.78], [1.15, 5.72, 19.44], [2.04, 3.23, 20.05], [0.22, 0.72, 20.65], [2.06, 7.52, 21.26], [2.99, 5.01, 21.97], [1.11, 2.52, 22.5], [2.93, 9.3, 23.11], [5.21, 4.64, 2.37], [4.32, 7.2, 2.97], [5.28, 0.35, 3.51], [4.35, 2.87, 4.22], [3.42, 5.39, 4.83], [5.25, 7.9, 5.43], [3.44, 1.07, 6.03], [5.25, 3.61, 6.7], [4.36, 6.11, 7.3], [6.18, 8.62, 7.91], [4.34, 1.82, 8.51], [3.42, 4.33, 9.22], [5.29, 6.81, 9.77], [3.48, 0.04, 10.35], [5.15, 2.47, 10.97], [4.34, 5.08, 11.81], [3.57, 7.68, 12.12], [3.15, 3.01, 13.36], [3.88, 0.38, 13.71], [5.59, 7.1, 14.5], [3.94, 4.7, 15.12], [4.83, 2.13, 15.72], [3.86, 8.97, 16.26], [4.8, 6.46, 16.97], [5.72, 3.94, 17.58], [3.9, 1.43, 18.18], [5.71, 8.26, 18.78], [3.89, 5.72, 19.44], [4.79, 3.23, 20.05], [2.96, 0.72, 20.65], [4.8, 7.52, 21.26], [5.73, 5.01, 21.97], [3.86, 2.52, 22.5], [5.67, 9.3, 23.11], [7.96, 4.64, 2.37], [7.06, 7.2, 2.97], [8.02, 0.35, 3.51], [7.09, 2.87, 4.22], [6.17, 5.39, 4.83], [7.99, 7.9, 5.43], [6.18, 1.07, 6.03], [8.0, 3.61, 6.7], [7.1, 6.11, 7.3], [8.93, 8.62, 7.9], [7.09, 1.81, 8.51], [6.16, 4.33, 9.22], [8.03, 6.81, 9.76], [6.23, 0.04, 10.36], [7.88, 2.46, 10.97], [7.08, 5.08, 11.8], [6.32, 7.67, 12.12], [5.86, 2.99, 13.36], [6.61, 0.39, 13.7], [8.34, 7.09, 14.5], [6.68, 4.68, 15.11], [7.57, 2.13, 15.72], [6.61, 8.97, 16.27], [7.54, 6.45, 16.96], [8.47, 3.94, 17.57], [6.64, 1.43, 18.18], [8.45, 8.26, 18.78], [6.64, 5.72, 19.44], [7.53, 3.23, 20.05], [5.71, 0.72, 20.65], [7.55, 7.52, 21.26], [8.48, 5.01, 21.97], [6.6, 2.52, 22.5], [8.42, 9.3, 23.11], [10.7, 4.64, 2.37], [9.81, 7.2, 2.97], [10.76, 0.35, 3.51], [9.84, 2.87, 4.22], [8.91, 5.39, 4.83], [10.74, 7.9, 5.43], [8.93, 1.07, 6.03], [10.74, 3.61, 6.7], [9.85, 6.11, 7.3], [11.67, 8.62, 7.9], [9.83, 1.81, 8.51], [8.9, 4.33, 9.22], [10.78, 6.81, 9.76], [8.97, 0.04, 10.37], [10.62, 2.47, 10.96], [9.83, 5.08, 11.8], [9.06, 7.68, 12.11], [8.61, 2.98, 13.36], [9.35, 0.38, 13.7], [11.08, 7.1, 14.49], [9.43, 4.68, 15.1], [10.31, 2.13, 15.72], [9.36, 8.97, 16.26], [10.29, 6.45, 16.96], [11.21, 3.94, 17.57], [9.39, 1.43, 18.18], [11.2, 8.26, 18.78], [9.38, 5.72, 19.44], [10.28, 3.23, 20.05], [8.45, 0.72, 20.65], [10.29, 7.52, 21.26], [11.22, 5.01, 21.97], [9.35, 2.53, 22.5], [11.16, 9.3, 23.11], [2.08, 1.6, 12.69]]}, "run_times": ["search for forms and paths on the learned potential PET-MAD, 13 runs (128 to 161 atoms): 1 to 343 s each on 8 vCPUs (AMD EPYC, AMD EPYC 9755, Intel Xeon).", "search for forms and paths on the learned potential PET-MAD (161 atoms): 2,848 s on 16 vCPUs (Intel Xeon Platinum 8488C).", "force constants on the learned potential PET-MAD, from which DFT's optimiser starts, 7 runs (160 to 161 atoms): 60 to 172 s each on 8 vCPUs (AMD EPYC 9755).", "r²SCAN relaxations of forms, paths and saddles in the DFT code, 11 runs (160 to 161 atoms): 10 to 78 s each on one H100.", "r²SCAN single point, with a search for lower electronic states, in the DFT code, 17 runs (128 to 161 atoms): 36 to 61 s each on one H100.", "PBEsol stresses of the perfect crystal, for its lattice, in the DFT code (1 atoms): 4 s on 16 vCPUs (AMD EPYC).", "PBEsol single point, with a search for lower electronic states, in the DFT code, 7 runs (160 to 161 atoms): 27 to 33 s each on one H100.", "RPBE stresses of the perfect crystal, for its lattice, in the DFT code (1 atoms): 5 s on 16 vCPUs (AMD EPYC).", "RPBE single point, with a search for lower electronic states, in the DFT code, 7 runs (160 to 161 atoms): 28 to 31 s each on one H100.", "r²SCAN relaxations of forms, paths and saddles in the DFT code, 3 runs (128 to 129 atoms): 517 to 1,057 s each on 8 vCPUs (AMD EPYC 9755).", "PBEsol single point, with a search for lower electronic states, in the DFT code, 4 runs (128 to 129 atoms): 151 to 413 s each on 16 vCPUs (Intel Xeon).", "RPBE single point, with a search for lower electronic states, in the DFT code, 4 runs (128 to 129 atoms): 161 to 369 s each on 16 vCPUs (AMD EPYC, Intel Xeon).", "r²SCAN single point, with a search for lower electronic states, in the DFT code (128 atoms): 710 s on 16 vCPUs (Intel Xeon)."]}